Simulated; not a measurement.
{"what": "the O 1s, Hf 4f and Si 2p XPS lines at a defect", "defect": "interstitial H", "place": "1.5 Å into the amorphous Hf₀.₅Zr₀.₅O₂ from interface 3, the second interface of SiO₂ with Hf₀.₅Zr₀.₅O₂", "stack": "Hf₀.₅Zr₀.₅O₂/SiO₂ on Si(001)", "series": ["XPS lines: interstitial H in a stack of Hf₀.₅Zr₀.₅O₂/SiO₂ on Si(001), by its depth at interface 3, the second interface of SiO₂ with Hf₀.₅Zr₀.₅O₂"], "model": "The clean cell has 289 atoms and is 10.9 × 10.9 Å in the plane. It repeats 16 Å of Si, 6 Å of amorphous SiO₂, 10 Å of amorphous Hf₀.₅Zr₀.₅O₂ and 6 Å of amorphous SiO₂, with no vacuum. The cell is a periodic stack of 16 Å of Si(001), at its own r²SCAN lattice in the plane, and 10 Å of amorphous Hf₀.₅Zr₀.₅O₂, of about 7.5 g/cm³, with 6 Å of amorphous SiO₂ between them on each side. The channel's two faces have 24 Si–O and 4 Si–H bonds, and 2 Si–Si between their own atoms. The film has just enough oxygen to close every shell. The learned potentials NEP89 and PET-MAD melted the film and cooled it over about 160 ps, with restraints that kept the faces' chosen bonds, the layers and a small dipole, and kept it from crystallising. It was chosen from several such quenches for a clean gap and a weak field in the channel, in r²SCAN, as HfO₂/SiO₂ on Si(001), whose elements were then changed. r²SCAN made and undid 12 defects in it, to let it settle, and relaxed its atoms and its period. A real interface has many local structures, and this is only one model.", "method": "XPS binding energies by ΔSCF in VASP 6.6.1, with plane waves to 420 eV and PAW potentials, in the screened hybrid HSE06, the meta-GGA r²SCAN and the GGA PBEsol, each self-consistent. A binding energy is the total energy with one core electron taken from one atom, less the ground state's, with the atoms held. The valence electrons relax about the hole. The hole is spherical and has no spin, and the other core electrons are frozen, so there are no multiplets, spin–orbit splittings, satellites or widths. The structures were relaxed beforehand in our DFT code's HSE06. The runs have the one k-point (¼, ¼, ¼). The electron leaves the cell, and the hole's periodic images are removed by this study's own solution of Komsa and Pasquarello's model, with the layers' calculated optical permittivities. That leaves a lone hole at its nearest interface, with the thick layer on each side going on for ever, and with any layer of under 8.5 Å between them as it is. No layer has free carriers. The defect has the lowest form that a search found near its site, from starts that were built by rule or proposed by learned potentials. It's named as it was built, and its bonds show what it became. Only a few of the added and near atoms have a hole. Most near ones were picked for a bond to an added atom or for the largest change of their potential in our DFT code, so they aren't typical. Each charge has the spin that a search for lower electronic states found in our DFT code, and keeps it with the hole. Of the charges that stayed at the defect, those given are up to three that HSE06 has lowest as the Fermi level crosses the gap of Si, with the one at its top, and the neutral one of a bare O vacancy. None under −4 was tried, and those over +4 only for some impurities and added protons. The defect's own images are removed by that model too, with static permittivities, and its cell is lined up with the clean stack at the far atoms. The PAW files are H, Hf_sv_GW, O, Si_GW and Zr_sv. VASP's warning from BRMIX comes once, as a charged cell's run starts from neutral atoms' densities, and is harmless there. Where mixing didn't settle, a run went on by direct minimisation, and any error from FEXCP is that first try's.", "known_errors": "Against measurements, this study's HSE06 values (r²SCAN's at metals) were off on average by 0.32 eV (28.4%) in 55 shifts of atoms at interfaces or defects (with the right sign in 50 of the 51 of 0.3 eV or more), 0.33 eV (12.1%) in 16 shifts between layers (with the right sign in 16 of the 16 of 0.3 eV or more) and 0.42 eV (42% of a typical shift of 1 eV) in 38 lines counted from another element's or from a metal's Fermi level. Our marks are 25% with nine right signs in ten for each of the first two groups, and 0.5 eV for the third. By those, the first misses. Without GeO₂'s values, whose miss led us to change Ge's PAW file, the first group was 0.29 eV (26.6%) off, and the first misses. 49 more measured values have no calculated one. A measured peak's assignment to a bonding is itself often inferred, and some were measured on another shell, as Ga's and Ge's 3d. Of the shifts in the first two groups, O's 12 were 0.50 eV (32.1%) off; Si's 36 were 0.20 eV (10.8%) off. As a test of the frozen core, HSE06's shifts between gas molecules were set against all-electron ΔSCF in PySCF: O 1s was, on average over 15 shifts, 0.02 eV (1%) off; Hf 4f was, on average over 3 shifts, 0.29 eV (21%) too large; Si 2p was, on average over 5 shifts, 0.26 eV (12%) too large. In r²SCAN, a cell of twice the area moved six shifts in three clean stacks by up to 0.04 eV (4% of a shift of 1 eV), and a 4 × 4 mesh of k-points by up to 0.01. A shift between two layers includes this model's interface dipole. Its error can only be judged from the band offsets, which have the functional's own error too. In our DFT code's HSE06 its barrier for holes from Si into amorphous SiO₂, as a mean over its interfaces, is 0.60 eV (13%) under the median of 4 laboratories' measurements. Over this study's defects the size checks average 0.02, 0.03 and 0.07 eV at charges 0, ±1 and ±2 (about 9, 3 and 6% of the initial-state changes), though far-reaching forms have none. At ±3 and ±4, where few have one, the correction for the defect's images averages 0.4 eV (25%). No higher charge has one, so those are the least sure. ", "notes": ["With the defect in charge −1, 4 bonds beyond the defect's own atoms have formed or broken, so the changes include a rearrangement of the stack.", "A hole and its periodic images can pull an empty level under the filled ones, and the lowest state then has electrons in that level, which sudden photoemission need not put there. Where that happened or was likely, or the run didn't settle, the value is instead that of the state which direct minimisation reaches from the ground state's orbitals, with no empty bands, of which VASP warns. That is so in HSE06, r²SCAN and PBEsol for Hf150 in the clean stack, Hf141 in the clean stack, Hf122 in the clean stack, O270 in the clean stack, Hf204 in the clean stack, Hf204 in charge +1 and Hf204 in charge −1, and in r²SCAN and PBEsol for O196 in the clean stack, O142 in the clean stack and O280 in charge +1, and in PBEsol for O280 in the clean stack.", "No value is given where the hole pulls an empty level under the filled ones, and draws electrons into it, which sudden photoemission need not do. That is so in r²SCAN and PBEsol for Si198 in charge +1."], "conventions": "A shift is positive where the binding energy is higher, and counts from a layer's mean line in the clean stack: O 1s from that of the amorphous SiO₂ between interfaces 1 and 2, Hf 4f from that of the amorphous Hf₀.₅Zr₀.₅O₂ and Si 2p from that of the Si. A mean line is that of the layer's regular inner atoms, with their mean initial state and the mean screening of up to three of them. A shift's initial-state part is that of the core's Kohn–Sham level in the ground state, and its final-state part is the rest, which comes from how the hole is screened. Each binding energy is calculated as a difference from the same line in a gas, and put on an absolute scale by the measured O 1s at 539.9 eV in H₂O (as given in Huang, J. Chem. Theory Comput., 20, 7990, 2024) and Si 2p at 107.3 eV in SiH₄ (as given in Ozaki, arXiv:1607.05544, 2016). A shift uses no measured value. The valence edge of Si is its bulk's, at the layer's middle in the clean stack, in each functional's own bands, and a crystal's includes spin–orbit coupling. Its distance from this cell's last filled level is our DFT code's, with r²SCAN's for PBEsol. A measurement from the Fermi level is higher by that level's height over the edge. An IAO charge is an atom's charge in our DFT code's intrinsic atomic orbitals, in HSE06, without the hole. Atoms keep their numbers in the clean stack. A depth counts from the plane that divides two layers, which an interface's own atoms can lie on either side of. Interface 1 is the upper (001) face of Si under SiO₂. Interface 2 is the first interface of SiO₂ with Hf₀.₅Zr₀.₅O₂. Interface 3 is the second interface of SiO₂ with Hf₀.₅Zr₀.₅O₂. Interface 4 is the lower (001) face of Si under SiO₂. Added atoms follow the last. A change is an atom's binding energy with the defect, less its own in the clean stack. Places in Å count from the defect's centre, with z across the layers. In the model of the images the defect is three Gaussian charges of either sign, at that centre and 4 Å above and below it, which add up to its own and are fitted to the far atoms' levels. A size check is what a cell of twice the area, relaxed again, would add to a line's initial-state part, going by the potential at that atom in our DFT code's HSE06. The values don't include it.", "mean_lines_of_the_clean_stack": [{"line": "Si 2p", "layer": "Si", "inner_atoms": 64, "of_which_a_hole_counts_in_the_mean": 1, "shift_eV": "the zero", "Si 2p binding energy from the valence edge of Si, eV": {"HSE06": 99.13, "r²SCAN": 99.28, "PBEsol": 99.59}, "standard_deviation_of_their_initial_state_shifts_in_PBEsol_eV": 0.07, "slope_of_the_layer's_initial_state_shifts_along_z_in_PBEsol_eV_per_nm": 0.03, "part of the line that is screening by the other layers, in the continuum model, eV": 0.02}, {"line": "Si 2p", "layer": "amorphous SiO₂ between interfaces 1 and 2", "inner_atoms": 9, "of_which_a_hole_counts_in_the_mean": 3, "shift_eV": {"HSE06": 3.72, "r²SCAN": 3.81, "PBEsol": 3.43}, "Si 2p binding energy from the valence edge of Si, eV": {"HSE06": 102.85, "r²SCAN": 103.09, "PBEsol": 103.02}, "standard_deviation_of_their_initial_state_shifts_in_PBEsol_eV": 0.22, "slope_of_the_layer's_initial_state_shifts_along_z_in_PBEsol_eV_per_nm": -0.39, "part of the line that is screening by the other layers, in the continuum model, eV": -0.54}, {"line": "O 1s", "layer": "amorphous SiO₂ between interfaces 1 and 2", "inner_atoms": 14, "of_which_a_hole_counts_in_the_mean": 3, "shift_eV": "the zero", "O 1s binding energy from the valence edge of Si, eV": {"HSE06": 531.98, "r²SCAN": 532.29, "PBEsol": 532.45}, "standard_deviation_of_their_initial_state_shifts_in_PBEsol_eV": 0.16, "slope_of_the_layer's_initial_state_shifts_along_z_in_PBEsol_eV_per_nm": -0.39, "part of the line that is screening by the other layers, in the continuum model, eV": -0.53}, {"line": "Hf 4f", "layer": "amorphous Hf₀.₅Zr₀.₅O₂", "inner_atoms": 7, "of_which_a_hole_counts_in_the_mean": 3, "shift_eV": "the zero", "Hf 4f binding energy from the valence edge of Si, less that of gaseous HfF₄ from the vacuum, eV": {"HSE06": -8.46, "r²SCAN": -8.16, "PBEsol": -8.05}, "standard_deviation_of_their_initial_state_shifts_in_PBEsol_eV": 0.22, "slope_of_the_layer's_initial_state_shifts_along_z_in_PBEsol_eV_per_nm": 0.14, "part of the line that is screening by the other layers, in the continuum model, eV": 0.01}, {"line": "O 1s", "layer": "amorphous Hf₀.₅Zr₀.₅O₂", "inner_atoms": 27, "of_which_a_hole_counts_in_the_mean": 3, "shift_eV": {"HSE06": -1.46, "r²SCAN": -1.52, "PBEsol": -1.44}, "O 1s binding energy from the valence edge of Si, eV": {"HSE06": 530.52, "r²SCAN": 530.77, "PBEsol": 531.01}, "standard_deviation_of_their_initial_state_shifts_in_PBEsol_eV": 0.22, "slope_of_the_layer's_initial_state_shifts_along_z_in_PBEsol_eV_per_nm": 0.14, "part of the line that is screening by the other layers, in the continuum model, eV": 0.01}, {"line": "Si 2p", "layer": "amorphous SiO₂ between interfaces 3 and 4", "inner_atoms": 8, "of_which_a_hole_counts_in_the_mean": 3, "shift_eV": {"HSE06": 3.92, "r²SCAN": 4.01, "PBEsol": 3.6}, "Si 2p binding energy from the valence edge of Si, eV": {"HSE06": 103.05, "r²SCAN": 103.29, "PBEsol": 103.19}, "standard_deviation_of_their_initial_state_shifts_in_PBEsol_eV": 0.53, "slope_of_the_layer's_initial_state_shifts_along_z_in_PBEsol_eV_per_nm": -0.11, "part of the line that is screening by the other layers, in the continuum model, eV": -0.56}, {"line": "O 1s", "layer": "amorphous SiO₂ between interfaces 3 and 4", "inner_atoms": 16, "of_which_a_hole_counts_in_the_mean": 3, "shift_eV": {"HSE06": 0.0, "r²SCAN": -0.01, "PBEsol": -0.03}, "O 1s binding energy from the valence edge of Si, eV": {"HSE06": 531.97, "r²SCAN": 532.28, "PBEsol": 532.43}, "standard_deviation_of_their_initial_state_shifts_in_PBEsol_eV": 0.32, "slope_of_the_layer's_initial_state_shifts_along_z_in_PBEsol_eV_per_nm": -0.11, "part of the line that is screening by the other layers, in the continuum model, eV": -0.56}], "the_same_atoms_in_the_clean_stack": [{"atom": "O280", "place": "0.1 Å into the amorphous Hf₀.₅Zr₀.₅O₂ from interface 3", "bonds_angstrom": {"Si198": 1.592, "Zr250": 2.012}, "bond_angles_degrees": [159], "iao_charge": -0.88, "O 1s shift, eV": {"HSE06": -1.07, "r²SCAN": -1.1, "PBEsol": -1.08}, "parts_of_PBEsol's_shift_eV": {"initial_state": -0.42, "final_state": -0.66}}, {"atom": "Hf204", "place": "2.8 Å into the amorphous Hf₀.₅Zr₀.₅O₂ from interface 3", "bonds_angstrom": {"O240": 1.893, "O219": 2.035, "O193": 2.038, "O288": 2.085, "O137": 2.175}, "iao_charge": 1.59, "Hf 4f shift, eV": {"HSE06": 0.03, "r²SCAN": 0.01, "PBEsol": 0.02}, "parts_of_PBEsol's_shift_eV": {"initial_state": -0.12, "final_state": 0.14}}, {"atom": "Si198", "place": "0.9 Å into the amorphous SiO₂ from interface 3", "bonds_angstrom": {"O280": 1.592, "O223": 1.63, "O145": 1.651, "O192": 1.688}, "iao_charge": 1.77, "Si 2p shift, eV": {"HSE06": 3.9, "r²SCAN": 3.96, "PBEsol": 3.55}, "parts_of_PBEsol's_shift_eV": {"initial_state": 1.66, "final_state": 1.89}}], "with_the_defect": [{"charge": "+1", "net_spin_moment_mu_B": 0, "Fermi levels at which our DFT code's HSE06 has it lowest of the charges that stayed at the defect, in eV over the valence edge of Si where that layer comes nearest, in a gap of 1.13 eV": [0.0, 0.82], "place": "1.0 Å into the amorphous Hf₀.₅Zr₀.₅O₂ from interface 3", "new_bonds_angstrom": {"O280–H290": 0.97}, "atoms_with_a_hole": [{"atom": "O280", "which": "bonded to the added H", "place": "0.3 Å into the amorphous Hf₀.₅Zr₀.₅O₂ from interface 3", "bonds_angstrom": {"H290": 0.97, "Si198": 1.68, "Zr250": 2.358}, "bond_angles_degrees": [104, 113, 143], "iao_charge": -0.81, "O 1s shift, eV": {"HSE06": 2.21, "r²SCAN": 2.09, "PBEsol": 1.91}, "parts_of_PBEsol's_shift_eV": {"initial_state": 1.82, "final_state": 0.09}, "change_eV": {"HSE06": 3.28, "r²SCAN": 3.19, "PBEsol": 2.99}, "parts_of_PBEsol's_change_eV": {"initial_state": 2.23, "final_state": 0.76}, "size_check_eV": -0.03}, {"atom": "Hf204", "which": "3.5 Å from the defect's centre", "place": "2.8 Å into the amorphous Hf₀.₅Zr₀.₅O₂ from interface 3", "bonds_angstrom": {"O240": 1.907, "O219": 2.035, "O193": 2.039, "O288": 2.068, "O137": 2.176}, "iao_charge": 1.59, "Hf 4f shift, eV": {"HSE06": 0.26, "r²SCAN": 0.21, "PBEsol": 0.21}, "parts_of_PBEsol's_shift_eV": {"initial_state": 0.1, "final_state": 0.11}, "change_eV": {"HSE06": 0.23, "r²SCAN": 0.21, "PBEsol": 0.19}, "parts_of_PBEsol's_change_eV": {"initial_state": 0.22, "final_state": -0.03}, "size_check_eV": 0.02}, {"atom": "Si198", "which": "2.2 Å from the defect's centre", "place": "1.0 Å into the amorphous SiO₂ from interface 3", "bonds_angstrom": {"O223": 1.602, "O145": 1.618, "O192": 1.661, "O280": 1.68}, "iao_charge": 1.79, "Si 2p shift, eV": {"HSE06": 5.0}, "change_eV": {"HSE06": 1.11}, "size_check_eV": -0.06}], "near_atoms_angstrom": {"H290": [0.0, 0.0, 0.0], "O280": [-0.22, -0.56, 0.76], "Si198": [-0.95, 0.28, 2.01], "O240": [-0.03, 2.23, -0.68], "O178": [2.19, -1.14, -0.39], "O192": [-0.8, 1.92, 1.77], "O247": [0.71, 0.36, -2.63], "Zr250": [0.68, -2.66, 0.18], "Si166": [0.38, 2.64, 0.82], "O146": [-0.02, -2.31, -1.77], "O162": [1.84, 2.07, 1.06], "O145": [-2.55, 0.21, 1.81], "O288": [-2.13, 0.61, -2.33], "O223": [-0.06, -0.05, 3.3], "Hf204": [-1.56, 2.53, -1.78], "O159": [-1.44, -3.21, 0.09], "Zr168": [-0.83, -0.86, -3.33]}, "PBEsol's initial-state changes of the near atoms' lines, with no hole, eV": {"O280 1s": 2.23, "Si198 2p": 0.89, "O240 1s": 0.41, "O178 1s": 0.29, "O192 1s": 0.51, "O247 1s": 0.19, "Zr250 3d": 0.48, "Si166 2p": 0.35, "O146 1s": 0.19, "O162 1s": 0.3, "O145 1s": 0.43, "O288 1s": 0.19, "O223 1s": 0.67, "Hf204 4f": 0.22, "O159 1s": 0.24, "Zr168 3d": 0.14}}, {"charge": "−1", "net_spin_moment_mu_B": 0, "Fermi levels at which our DFT code's HSE06 has it lowest of the charges that stayed at the defect, in eV over the valence edge of Si where that layer comes nearest, in a gap of 1.13 eV": [0.83, 1.13], "place": "1.6 Å into the amorphous Hf₀.₅Zr₀.₅O₂ from interface 3", "new_bonds_angstrom": {"O165–Zr274": 2.23, "Hf204–O247": 2.69, "Hf204–H290": 1.82}, "broken_bonds_angstrom": {"Zr136–O165": 2.95, "O137–Hf204": 2.95}, "atoms_with_a_hole": [{"atom": "O280", "which": "2.4 Å from the defect's centre", "place": "0.1 Å into the amorphous SiO₂ from interface 3", "bonds_angstrom": {"Si198": 1.591, "Zr250": 1.976}, "bond_angles_degrees": [170], "iao_charge": -0.85, "O 1s shift, eV": {"HSE06": -1.47, "r²SCAN": -1.49, "PBEsol": -1.44}, "parts_of_PBEsol's_shift_eV": {"initial_state": -0.66, "final_state": -0.78}, "change_eV": {"HSE06": -0.4, "r²SCAN": -0.39, "PBEsol": -0.35}, "parts_of_PBEsol's_change_eV": {"initial_state": -0.25, "final_state": -0.1}}, {"atom": "Hf204", "which": "bonded to the added H", "place": "2.6 Å into the amorphous Hf₀.₅Zr₀.₅O₂ from interface 3", "bonds_angstrom": {"H290": 1.816, "O240": 1.945, "O219": 2.017, "O288": 2.109, "O193": 2.15, "O247": 2.687}, "iao_charge": 1.42, "Hf 4f shift, eV": {"HSE06": -0.75, "r²SCAN": -0.71, "PBEsol": -0.64}, "parts_of_PBEsol's_shift_eV": {"initial_state": -0.7, "final_state": 0.06}, "change_eV": {"HSE06": -0.78, "r²SCAN": -0.71, "PBEsol": -0.66}, "parts_of_PBEsol's_change_eV": {"initial_state": -0.58, "final_state": -0.08}}, {"atom": "Si198", "which": "2.5 Å from the defect's centre", "place": "0.9 Å into the amorphous SiO₂ from interface 3", "bonds_angstrom": {"O280": 1.591, "O223": 1.646, "O145": 1.651, "O192": 1.69}, "iao_charge": 1.76, "Si 2p shift, eV": {"HSE06": 3.65, "r²SCAN": 3.71, "PBEsol": 3.32}, "parts_of_PBEsol's_shift_eV": {"initial_state": 1.48, "final_state": 1.84}, "change_eV": {"HSE06": -0.25, "r²SCAN": -0.25, "PBEsol": -0.23}, "parts_of_PBEsol's_change_eV": {"initial_state": -0.18, "final_state": -0.05}}], "near_atoms_angstrom": {"H290": [0.0, 0.0, 0.0], "Hf204": [-0.38, 1.4, -1.09], "O280": [0.85, -1.49, 1.62], "O288": [-1.28, -0.27, -2.0], "Si198": [0.11, -0.35, 2.46], "O240": [1.21, 2.16, -0.25], "O192": [0.21, 1.3, 2.13], "O247": [1.54, -0.17, -2.12], "O219": [-1.83, 2.05, 0.16], "O145": [-1.53, -0.39, 2.33], "Si166": [1.42, 2.15, 1.33], "Zr168": [0.07, -1.58, -2.89], "O146": [0.89, -2.92, -1.27], "Hf266": [-2.21, 1.58, 2.24], "Zr250": [1.56, -3.12, 0.76], "O178": [3.18, -1.7, 0.13], "O162": [2.85, 1.51, 1.64]}, "PBEsol's initial-state changes of the near atoms' lines, with no hole, eV": {"Hf204 4f": -0.58, "O280 1s": -0.25, "O288 1s": -0.1, "Si198 2p": -0.18, "O240 1s": -0.79, "O192 1s": -0.28, "O247 1s": 0.01, "O219 1s": -0.05, "O145 1s": -0.26, "Si166 2p": -0.41, "Zr168 3d": -0.15, "O146 1s": -0.05, "Hf266 4f": -0.11, "Zr250 3d": -0.23, "O178 1s": -0.03, "O162 1s": -0.19}}], "agreement_of_the_functionals_on_the_changes": {"margin": 0.1, "all methods": {"on_each_atom's_sign": {"agree": 5, "disagree": 0}, "on_each_pair's_order": {"agree": 10, "disagree": 0}}, "r²SCAN against HSE06": {"on_each_atom's_sign": {"agree": 5, "disagree": 0}, "on_each_pair's_order": {"agree": 10, "disagree": 0}, "mean_difference": -0.006, "mean_absolute_difference_as_percent_of_the_mean_size": 3.8, "mean_absolute_difference_in_changes_between_atoms_as_percent_of_their_mean_size": 4.0}, "PBEsol against HSE06": {"on_each_atom's_sign": {"agree": 5, "disagree": 0}, "on_each_pair's_order": {"agree": 10, "disagree": 0}, "mean_difference": -0.028, "mean_absolute_difference_as_percent_of_the_mean_size": 10.5, "mean_absolute_difference_in_changes_between_atoms_as_percent_of_their_mean_size": 10.4}}, "median minutes for one hole on 32 CPUs, with each functional starting from the last one's orbitals": {"PBEsol": 6.1, "r²SCAN": 8.6, "HSE06": 64.7}, "run_times": ["single points of the ground state in VASP, in PBEsol, then r²SCAN, then HSE06, 3 runs (289 to 290 atoms): 4,463 to 6,890 s each on 32 vCPUs (AMD EPYC).", "single points with a core hole in VASP, in PBEsol, then r²SCAN, then HSE06, 22 runs (289 to 290 atoms): 3,311 to 10,687 s each on 32 vCPUs (AMD EPYC, Intel Xeon).", "single points with a core hole and no empty bands in VASP, from PBEsol's ground state, in PBEsol, then r²SCAN, then HSE06, 7 runs (289 to 290 atoms): 13,271 to 22,242 s each on 32 vCPUs (AMD EPYC, Intel Xeon).", "single points with a core hole and no empty bands in VASP, from PBEsol's ground state, in PBEsol, then r²SCAN, 3 runs (289 to 290 atoms): 1,065 to 1,228 s each on 32 vCPUs (AMD EPYC, Intel Xeon).", "single points with a core hole and no empty bands in VASP, from PBEsol's ground state, in PBEsol (289 atoms): 596 s on 32 vCPUs (AMD EPYC)."]}